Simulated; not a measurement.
{"formula": "Na6Au2Ga", "space_group": "R-3m", "property": "Mössbauer parameters", "of": {"nucleus": "197Au"}, "method": {"name": "r²SCAN", "program": "dft", "known_error": "Those of linear gold(I) were 11 to 38% too small, and those of square-planar gold(III) up to 1.9 mm/s off, most of all where the measured one is near zero."}, "notes": ["Spin–orbit coupling is left out, which can move the gradients at and beside Au. In our tests it moved some heavy elements' by next to nothing, and Bi's in Bi₂Se₃ by over half.", "The line was fitted to shifts from −1.47 to +2.45 mm/s, so one outside that range may be further off."], "values": {"sites": {"Au": {"isomer_shift_mm_per_s": null, "quadrupole_splitting_mm_per_s": -0.47, "Vzz_1e21_V_per_m2": -4.44, "asymmetry": 0, "Vzz_axis": "along c (towards a neighbouring Ga)"}}}, "structure": {"cell": {"a": 5.194, "c": 29.008}, "sites": [["Na", "6c", 0, 0, 0.19], ["Na", "6c", 0, 0, 0.2999], ["Na", "6c", 0, 0, 0.4208], ["Au", "6c", 0, 0, 0.0858], ["Ga", "3a", 0, 0, 0]], "relaxed_in": "r²SCAN", "starting_structure": "a calculated one from the Alexandria database"}, "ground_state": {"method": "r²SCAN", "program": "dft", "energy_above_hull_meV_per_atom": 22, "magnetic_order": "none"}, "notes_on_the_results": {"notes": ["The parameters are for atoms at rest. Velocities are for the γ ray of 77.3 keV. The splitting has the sign of eQVzz, for the ground level's tabulated quadrupole moment Q of +547 mb (Stone, IAEA, INDC(NDS)-0833, 2021).", "At Au the isomer shift comes out as +5.70 mm/s.", "At Au, a coarser mesh of k-points changes the quadrupole splitting by 0.03 mm/s.", "By Löwdin's projections in the DFT code, Au's d orbitals hold 9.82 electrons, and dxy + dx²−y² − (dxz + dyz)/2 − dz² is +0.08, with z along the axis of Vzz. These counts move charge from anions to cations, so they compare only between sites with like neighbours, and to about 0.03 electron. A positive imbalance makes Vzz more positive, but uneven p orbitals, which aren't counted, often outweigh it.", "The isomer shift is against a source in Pt, from the density at the nucleus by a straight line that is fitted to the measured shifts of 12 sites. It misses those by nearly a fifth of their range, so the shift isn't given as a value."]}, "run_times": {"this_property": ["r²SCAN single point with electric field gradients (9 atoms, 2,048 k-points): 53 s on 4 vCPUs (Intel Xeon).", "r²SCAN single point with electric field gradients on a coarser k-mesh as a check (9 atoms, 864 k-points): 32 s on 4 vCPUs (Intel Xeon).", "r²SCAN single point (9 atoms, 400 k-points): 30 s on 4 vCPUs (Intel Xeon).", "Together these used 7.7 vCPU-minutes."]}}